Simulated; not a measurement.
{"material": "amorphous Nb₀.₈Ba₀.₂O₂.₂ on monolayer WS₂", "family": "amorphous insulators on monolayer channels", "design": {"channel": "WS2", "host": "Nb", "guest": "Ba", "share": 0.2, "nitrogen": 0}, "what": "one periodic stack of amorphous Nb₀.₈Ba₀.₂O₂.₂ and monolayer WS₂, with two interfaces", "formula": "Ba7Nb28W12H8O81S24", "method": "A stack is periodic, with one perfect trigonal prismatic sheet of 12 formula units between the two faces of a film of the insulator. The film was melted and quenched alone by the learned potential PET-MAD, with every mass set to 25 u, and four hydrogens on each face, which extra anions balance (two H₂O in an oxide). Restraints kept it within 21 Å, the anions apart, and each hydrogen on an anion near its face. That potential, with D3's dispersion, laid the sheet on the film and set the stack's height. Then r²SCAN+rVV10 relaxed its atoms for up to about eight steps at Γ, and r²SCAN at one other k-point lined up the sheet and the film's middle by the potentials at their atoms. The insulator's edges are medians over 6 cells of the glass alone, which PET-MAD quenched and r²SCAN relaxed. They are from PBE0 with 1/ε∞ of exact exchange, in one snapshot of PET-MAD's zero-point and 300 K vibrations. The sheet is cut from the 2H crystal, as r²SCAN+rVV10 relaxes that. Its edges are the free sheet's in HSE06, each moved as spin–orbit coupling moves r²SCAN's. The code is our DFT code, but for the crystal, the spin–orbit shifts and the glass's ε∞, which are VASP's.", "check_against_measurements": {"summary": "This method failed its check, against 20 barriers for holes by photoemission on MoS₂ and WS₂ of one or more layers. A change of insulator was 1.31 eV off (root mean square), where 0.5 was allowed and predicting no change gives 1.28. The values were 1.0 eV off, and the worst, one each of TiO₂ and ZnO, 2.5 eV. Three changes of channel on silica were 0.95 eV off, against 0.57. Six conduction edges by internal photoemission were from 0.4 eV too low to 1.4 eV too high. These figures are from before hydrogen was tethered to the anions in the melt. The channel's gap, which the barrier for electrons subtracts, is unchecked, as are the density, the permittivity and the bonds.", "properties": {}}, "caveats": ["The barriers rest on the dipoles of the film's faces, which the potential and the assumed amount of hydrogen set, and the standard errors leave that out. The potential feels no long-range field, and nothing keeps a film unpolarised. So a stack's barriers are for the film's middle, between faces whose own can differ by 2 eV. An insulator that is grown on a sheet may meet it quite differently, and its screening of the sheet's gap isn't included.", "A stack has a gap if r²SCAN gives it over 0.3 eV at its one k-point. The others are averaged in, and the mean is unsound if they are the majority.", "By our own rule, a cell is partly crystallised if its cations' strongest Bragg peak is over half a perfect crystal's. Glassy ones have 0.15 to 0.4 of it, and some lie between.", "The hybrid's gaps of these glasses can miss those of real films by about 2 eV either way. Silica's is 9.9 eV against a measured 8.9 (Afanas'ev and Stesmans, 2000).", "The quick quench leaves defects in some films, such as molecules of water, or silicon with under four anions."], "this_stack": {"electron_barrier_ev": 0.689, "hole_barrier_ev": 2.663, "r2scan_gap_at_one_k_point_ev": 1.988}, "mean_of_all_stacks": {"electron_barrier_ev": 0.543, "hole_barrier_ev": 2.809, "percent_with_a_gap": 100.0}, "partly_crystallised": false, "strongest_bragg_peak_of_the_cations": 0.321, "closest_pair_across_without_hydrogen": {"atoms": "S–O", "angstrom": 2.89}, "hydrogens_on_no_anion": 0, "oxygens_with_two_or_more_hydrogens": 1, "quench_ps": 14.1, "structure_from_learned_potential": {"lattice_angstrom": [[10.97, 0.0, 0.0], [-5.485, 9.5, 0.0], [0.0, 0.0, 26.579]], "sites_fractional": [["W", 0.1885, 0.6649, 0.0598], ["S", 0.855, 0.3307, 0.0015], ["S", 0.8552, 0.3316, 0.1183], ["W", 0.3552, 0.9986, 0.0589], ["S", 0.0224, 0.6623, 0.0007], ["S", 0.0203, 0.6643, 0.117], ["W", 0.188, 0.1642, 0.0584], ["S", 0.8553, 0.8319, 0.9998], ["S", 0.8563, 0.8311, 0.1173], ["W", 0.3553, 0.4982, 0.0588], ["S", 0.0208, 0.1646, 0.0003], ["S", 0.0225, 0.1637, 0.1179], ["W", 0.522, 0.8317, 0.0594], ["S", 0.1875, 0.4988, 0.0015], ["S", 0.1892, 0.4981, 0.1181], ["W", 0.5221, 0.3313, 0.0586], ["S", 0.1884, 0.9978, 0.9994], ["S", 0.1875, 0.9979, 0.1167], ["W", 0.6893, 0.6652, 0.0585], ["S", 0.3553, 0.3317, 0.9996], ["S", 0.3545, 0.331, 0.1171], ["W", 0.8549, 0.9975, 0.0591], ["S", 0.5218, 0.6655, 0.0001], ["S", 0.5229, 0.6642, 0.117], ["W", 0.6875, 0.1638, 0.0596], ["S", 0.3546, 0.8307, 0.0007], ["S", 0.3558, 0.8326, 0.1184], ["W", 0.8545, 0.4974, 0.0592], ["S", 0.5224, 0.1645, 0.0002], ["S", 0.5207, 0.1654, 0.1179], ["W", 0.0218, 0.8309, 0.0581], ["S", 0.6895, 0.4986, 0.0001], ["S", 0.6879, 0.4987, 0.1176], ["W", 0.0216, 0.3304, 0.0597], ["S", 0.688, 0.9977, 0.0007], ["S", 0.6889, 0.9974, 0.1184], ["O", 0.5934, 0.517, 0.7086], ["O", 0.9835, 0.7768, 0.4197], ["O", 0.1249, 0.2428, 0.8091], ["O", 0.2634, 0.856, 0.5155], ["O", 0.6919, 0.7934, 0.2281], ["Nb", 0.3337, 0.5338, 0.546], ["Nb", 0.1396, 0.9635, 0.255], ["Ba", 0.4467, 0.9867, 0.3528], ["O", 0.9106, 0.4828, 0.3765], ["O", 0.8391, 0.11, 0.4296], ["O", 0.8798, 0.1337, 0.2458], ["Nb", 0.6167, 0.1023, 0.7526], ["O", 0.1586, 0.3446, 0.2316], ["O", 0.7663, 0.8155, 0.4676], ["O", 0.8021, 0.3166, 0.7115], ["Nb", 0.4628, 0.8203, 0.6505], ["O", 0.6385, 0.2129, 0.4038], ["O", 0.6312, 0.3726, 0.8842], ["Nb", 0.8165, 0.923, 0.6987], ["O", 0.555, 0.9413, 0.2522], ["O", 0.3375, 0.1376, 0.5948], ["O", 0.4644, 0.7027, 0.5782], ["O", 0.123, 0.2401, 0.3311], ["Nb", 0.8531, 0.7001, 0.4781], ["O", 0.4271, 0.9313, 0.6041], ["O", 0.1877, 0.4101, 0.8891], ["O", 0.8785, 0.8128, 0.6625], ["O", 0.9976, 0.774, 0.9115], ["O", 0.7228, 0.5306, 0.4591], ["O", 0.0544, 0.8811, 0.5075], ["O", 0.0661, 0.5966, 0.6861], ["O", 0.9397, 0.9081, 0.2842], ["Nb", 0.7652, 0.3858, 0.8433], ["Nb", 0.6736, 0.3926, 0.698], ["O", 0.379, 0.2791, 0.3738], ["O", 0.4639, 0.9147, 0.7098], ["O", 0.7514, 0.7452, 0.3678], ["Nb", 0.1406, 0.5498, 0.4584], ["Nb", 0.0254, 0.2865, 0.285], ["Ba", 0.4888, 0.2998, 0.4673], ["O", 0.1559, 0.4977, 0.3932], ["Nb", 0.9374, 0.8314, 0.3475], ["O", 0.5737, 0.8811, 0.4187], ["O", 0.1806, 0.8308, 0.8262], ["O", 0.1777, 0.8631, 0.7198], ["O", 0.8864, 0.0721, 0.6431], ["O", 0.8736, 0.6615, 0.5489], ["O", 0.0913, 0.8171, 0.6186], ["O", 0.0545, 0.4698, 0.2936], ["O", 0.4818, 0.9854, 0.8001], ["O", 0.3226, 0.6481, 0.4867], ["O", 0.3066, 0.9426, 0.2539], ["O", 0.2869, 0.7219, 0.3123], ["O", 0.2849, 0.1162, 0.7915], ["O", 0.3202, 0.643, 0.6651], ["O", 0.9426, 0.3563, 0.4585], ["O", 0.0105, 0.0331, 0.7215], ["Ba", 0.0845, 0.0576, 0.599], ["Nb", 0.299, 0.8539, 0.7705], ["O", 0.8607, 0.233, 0.3351], ["O", 0.0407, 0.818, 0.208], ["O", 0.6378, 0.8289, 0.6561], ["O", 0.9971, 0.9393, 0.8304], ["Nb", 0.3269, 0.7738, 0.2439], ["Nb", 0.1247, 0.4916, 0.6448], ["O", 0.938, 0.5596, 0.8361], ["O", 0.0288, 0.7232, 0.3225], ["Nb", 0.9932, 0.727, 0.6928], ["O", 0.7103, 0.9419, 0.3334], ["O", 0.9401, 0.3629, 0.6119], ["Nb", 0.8473, 0.2175, 0.6581], ["Nb", 0.1991, 0.1547, 0.3762], ["O", 0.034, 0.632, 0.4845], ["Nb", 0.0968, 0.6061, 0.3458], ["Ba", 0.5366, 0.9092, 0.5133], ["O", 0.0638, 0.3438, 0.6899], ["O", 0.2316, 0.4242, 0.6015], ["O", 0.1522, 0.1948, 0.4438], ["O", 0.7287, 0.222, 0.8054], ["Nb", 0.0084, 0.2153, 0.4748], ["Nb", 0.6602, 0.6063, 0.774], ["O", 0.1772, 0.0026, 0.3326], ["O", 0.1687, 0.6707, 0.2126], ["O", 0.2056, 0.7433, 0.409], ["O", 0.1856, 0.1209, 0.2242], ["Nb", 0.8259, 0.2901, 0.396], ["O", 0.5018, 0.5414, 0.8081], ["Nb", 0.1071, 0.0806, 0.7847], ["O", 0.5333, 0.1945, 0.723], ["O", 0.6665, 0.1285, 0.6337], ["Nb", 0.7451, 0.9046, 0.4055], ["O", 0.1534, 0.4019, 0.5013], ["Nb", 0.7247, 0.9534, 0.2642], ["O", 0.8255, 0.5501, 0.6666], ["Nb", 0.0855, 0.7371, 0.558], ["O", 0.1424, 0.6118, 0.5782], ["O", 0.7684, 0.673, 0.8422], ["O", 0.7164, 0.7962, 0.752], ["O", 0.2816, 0.0386, 0.4261], ["O", 0.5927, 0.3301, 0.6333], ["O", 0.9647, 0.9903, 0.3847], ["O", 0.7572, 0.0622, 0.7247], ["Ba", 0.3748, 0.3167, 0.8597], ["Nb", 0.9893, 0.7604, 0.847], ["Ba", 0.0661, 0.4344, 0.7819], ["O", 0.9109, 0.7067, 0.7545], ["O", 0.6968, 0.4412, 0.7782], ["O", 0.2741, 0.6832, 0.7724], ["Ba", 0.6524, 0.6083, 0.6088], ["O", 0.8777, 0.3243, 0.8844], ["Nb", 0.5016, 0.141, 0.5984], ["O", 0.9484, 0.1127, 0.5293], ["O", 0.4174, 0.6648, 0.222], ["O", 0.559, 0.1626, 0.5337], ["Nb", 0.1722, 0.8655, 0.4554], ["O", 0.4512, 0.4698, 0.5308], ["H", 0.1814, 0.2717, 0.2206], ["H", 0.3512, 0.5669, 0.2146], ["H", 0.0603, 0.7397, 0.2077], ["H", 0.5901, 0.7268, 0.2218], ["H", 0.7164, 0.6609, 0.8727], ["H", 0.9003, 0.3631, 0.918], ["H", 0.0893, 0.3372, 0.8876], ["H", 0.1941, 0.465, 0.9186]]}, "structure_after_r2scan": {"lattice_angstrom": [[10.97, 0.0, 0.0], [-5.485, 9.5, 0.0], [0.0, 0.0, 26.579]], "sites_fractional": [["W", 0.2621, 0.6973, 0.0554], ["S", 0.9294, 0.3632, 0.9979], ["S", 0.9304, 0.3654, 0.1147], ["W", 0.4286, 0.0309, 0.0555], ["S", 0.097, 0.6969, 0.9954], ["S", 0.0949, 0.6987, 0.1128], ["W", 0.2623, 0.1971, 0.0552], ["S", 0.9286, 0.866, 0.9955], ["S", 0.9294, 0.8645, 0.1134], ["W", 0.4296, 0.5311, 0.0552], ["S", 0.0967, 0.1979, 0.9957], ["S", 0.096, 0.1971, 0.1143], ["W", 0.5959, 0.864, 0.0555], ["S", 0.2635, 0.5315, 0.9965], ["S", 0.2629, 0.531, 0.1145], ["W", 0.5965, 0.3642, 0.0555], ["S", 0.2635, 0.0319, 0.9955], ["S", 0.2604, 0.0295, 0.1139], ["W", 0.7632, 0.698, 0.0544], ["S", 0.43, 0.364, 0.9963], ["S", 0.4289, 0.3641, 0.1143], ["W", 0.9291, 0.0312, 0.055], ["S", 0.5957, 0.6981, 0.9958], ["S", 0.5969, 0.6967, 0.1138], ["W", 0.7617, 0.1967, 0.0562], ["S", 0.4292, 0.8644, 0.9966], ["S", 0.4283, 0.8638, 0.1147], ["W", 0.9294, 0.5317, 0.0549], ["S", 0.5959, 0.197, 0.9969], ["S", 0.5949, 0.1975, 0.115], ["W", 0.0952, 0.8643, 0.0539], ["S", 0.7621, 0.5297, 0.996], ["S", 0.7634, 0.5323, 0.1142], ["W", 0.0974, 0.3643, 0.0555], ["S", 0.7616, 0.0312, 0.9965], ["S", 0.7626, 0.0299, 0.1149], ["O", 0.5558, 0.5023, 0.7056], ["O", 0.9749, 0.7735, 0.4204], ["O", 0.0679, 0.2198, 0.8217], ["O", 0.2489, 0.8462, 0.5166], ["O", 0.6887, 0.786, 0.2307], ["Nb", 0.3135, 0.5211, 0.5479], ["Nb", 0.1387, 0.9592, 0.2566], ["Ba", 0.435, 0.9849, 0.3538], ["O", 0.9068, 0.4784, 0.3773], ["O", 0.8316, 0.1069, 0.428], ["O", 0.878, 0.1256, 0.2454], ["Nb", 0.5821, 0.0865, 0.7509], ["O", 0.1573, 0.3424, 0.2328], ["O", 0.7554, 0.81, 0.4673], ["O", 0.7676, 0.2991, 0.7134], ["Nb", 0.4389, 0.806, 0.6507], ["O", 0.6299, 0.2112, 0.4033], ["O", 0.5694, 0.3564, 0.8794], ["Nb", 0.7896, 0.9105, 0.7029], ["O", 0.5518, 0.937, 0.2512], ["O", 0.3139, 0.125, 0.5925], ["O", 0.4428, 0.6917, 0.5801], ["O", 0.1095, 0.2318, 0.3319], ["Nb", 0.8423, 0.6941, 0.4781], ["O", 0.4038, 0.9188, 0.6047], ["O", 0.1321, 0.4454, 0.8855], ["O", 0.8596, 0.8076, 0.6652], ["O", 0.9413, 0.712, 0.909], ["O", 0.7109, 0.5254, 0.4592], ["O", 0.0404, 0.873, 0.5089], ["O", 0.0388, 0.5824, 0.6864], ["O", 0.937, 0.8997, 0.284], ["Nb", 0.7107, 0.3637, 0.8439], ["Nb", 0.6421, 0.3794, 0.6987], ["O", 0.3665, 0.276, 0.3757], ["O", 0.4382, 0.8992, 0.7101], ["O", 0.7428, 0.7375, 0.3679], ["Nb", 0.125, 0.5419, 0.4593], ["Nb", 0.0187, 0.2813, 0.2841], ["Ba", 0.4774, 0.2952, 0.468], ["O", 0.1492, 0.4927, 0.3946], ["Nb", 0.9286, 0.8238, 0.3477], ["O", 0.5669, 0.8812, 0.4195], ["O", 0.1421, 0.8016, 0.8259], ["O", 0.1561, 0.849, 0.72], ["O", 0.8637, 0.0606, 0.6466], ["O", 0.8576, 0.6534, 0.5491], ["O", 0.069, 0.8061, 0.6193], ["O", 0.0466, 0.4645, 0.2938], ["O", 0.4478, 0.9693, 0.7996], ["O", 0.306, 0.6379, 0.489], ["O", 0.3034, 0.9345, 0.2593], ["O", 0.2849, 0.7139, 0.3155], ["O", 0.2463, 0.1153, 0.8037], ["O", 0.2945, 0.6297, 0.6657], ["O", 0.9314, 0.3501, 0.4587], ["O", 0.9746, 0.02, 0.7314], ["Ba", 0.0615, 0.048, 0.6009], ["Nb", 0.2683, 0.8301, 0.772], ["O", 0.85, 0.2291, 0.3334], ["O", 0.0524, 0.8202, 0.2062], ["O", 0.6157, 0.8194, 0.6571], ["O", 0.9584, 0.9123, 0.8383], ["Nb", 0.3315, 0.7701, 0.2472], ["Nb", 0.0986, 0.4788, 0.6455], ["O", 0.8891, 0.5273, 0.8292], ["O", 0.0258, 0.7196, 0.3241], ["Nb", 0.9684, 0.7166, 0.6943], ["O", 0.7047, 0.9357, 0.3336], ["O", 0.9143, 0.3489, 0.6128], ["Nb", 0.8219, 0.2049, 0.6599], ["Nb", 0.1875, 0.1491, 0.3773], ["O", 0.0182, 0.6249, 0.485], ["Nb", 0.0927, 0.6005, 0.346], ["Ba", 0.5208, 0.8996, 0.5146], ["O", 0.0363, 0.3312, 0.6911], ["O", 0.2082, 0.4118, 0.6031], ["O", 0.1376, 0.1858, 0.4449], ["O", 0.6832, 0.2054, 0.8062], ["Nb", 0.9941, 0.2075, 0.4759], ["Nb", 0.6042, 0.5806, 0.7733], ["O", 0.1706, 0.9981, 0.3345], ["O", 0.1788, 0.67, 0.213], ["O", 0.1945, 0.7365, 0.4113], ["O", 0.1895, 0.1203, 0.228], ["Nb", 0.8164, 0.2833, 0.3951], ["O", 0.444, 0.518, 0.8056], ["Nb", 0.0651, 0.0655, 0.7962], ["O", 0.4979, 0.1756, 0.7194], ["O", 0.6417, 0.1159, 0.6353], ["Nb", 0.7358, 0.8988, 0.4052], ["O", 0.1372, 0.3927, 0.5029], ["Nb", 0.7203, 0.9478, 0.2644], ["O", 0.7969, 0.5388, 0.6694], ["Nb", 0.0688, 0.7289, 0.559], ["O", 0.1203, 0.5988, 0.5789], ["O", 0.7229, 0.6439, 0.8391], ["O", 0.6796, 0.7756, 0.7527], ["O", 0.2719, 0.0332, 0.4279], ["O", 0.5687, 0.3195, 0.6323], ["O", 0.9536, 0.983, 0.3846], ["O", 0.7288, 0.0489, 0.7269], ["Ba", 0.3174, 0.3199, 0.8716], ["Nb", 0.9478, 0.728, 0.8444], ["Ba", 0.0249, 0.417, 0.7817], ["O", 0.893, 0.6996, 0.7563], ["O", 0.6501, 0.4233, 0.7753], ["O", 0.2484, 0.6615, 0.7717], ["Ba", 0.6348, 0.601, 0.6095], ["O", 0.8115, 0.3089, 0.8922], ["Nb", 0.4781, 0.1294, 0.5988], ["O", 0.9276, 0.1027, 0.5299], ["O", 0.421, 0.659, 0.2259], ["O", 0.5412, 0.1517, 0.5349], ["Nb", 0.1611, 0.8594, 0.4565], ["O", 0.4322, 0.4584, 0.5329], ["H", 0.1834, 0.2703, 0.2237], ["H", 0.355, 0.5628, 0.2161], ["H", 0.0693, 0.7403, 0.2073], ["H", 0.5848, 0.7194, 0.2249], ["H", 0.6783, 0.643, 0.8704], ["H", 0.8097, 0.3277, 0.9274], ["H", 0.0337, 0.3822, 0.894], ["H", 0.1625, 0.5247, 0.9081]]}, "definitions": "The barrier for holes is the channel's valence edge less the insulator's, and that for electrons is the insulator's conduction edge less the channel's. By our own rule, the glass's valence edge passes over one filled level for every 20 anions, which in oxides usually puts it 0.2 to 0.7 eV under the highest, and with nitrogen can put it further. Its conduction edge passes over up to as many empty levels that are spread over fewer than ten atoms.", "run_times": ["r²SCAN and HSE06 on the channel in our DFT code, 2 runs (3 to 12 atoms): 22 to 28 s each on 16 vCPUs (AMD EPYC, Intel Xeon).", "melt, quench and vibrations of the glass with PET-MAD, 6 runs (96 atoms): 2,030 to 2,293 s each on 4 vCPUs (AMD EPYC).", "r²SCAN relaxation of the glass in our DFT code, 6 runs (96 atoms): 212 to 888 s each on 16 vCPUs (AMD EPYC, Intel Xeon).", "levels of the glass in our DFT code, once with HSE06 and twice with dielectric-dependent PBE0, 6 runs (96 atoms): 299 to 425 s each on 16 vCPUs (AMD EPYC).", "melt and quench of the film with PET-MAD, 16 runs (124 atoms): 1,020 to 2,087 s each on 4 vCPUs (AMD EPYC, Intel Xeon).", "relaxation of the sheet on the film with PET-MAD and D3, 16 runs (160 atoms): 394 to 878 s each on 4 vCPUs (AMD EPYC).", "r²SCAN+rVV10 relaxation of the stack in our DFT code, 16 runs (160 atoms): 66 to 257 s each on 16 vCPUs (AMD EPYC, Intel Xeon)."]}